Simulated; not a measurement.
{"formula": "PrMg2Cu9", "space_group": "P6_3/mmc", "property": "electric field gradients and quadrupole couplings", "method": {"name": "r²SCAN", "program": "our DFT code", "known_error": "In our tests on 74 crystals, 83 quadrupole couplings of various elements lay typically 10% from the measured ones, and within 25% four times in five, though small ones can be far off."}, "notes": ["The gradients are for atoms at rest. Vzz is the tensor's principal value of largest size. A coupling is the size of eQVzz/h, for the isotope's tabulated quadrupole moment Q (Stone, IAEA, INDC(NDS)-0833, 2021). A site's number counts its element's sites in the structure's order.", "In our tests on five metals of lanthanides with 4f in the core, each relaxed in both codes, our DFT code's and VASP's gradients at atoms other than the lanthanide and Pt differed by up to a quarter, and small ones and their asymmetries by more.", "Any hyperfine field from the 4f moments of Pr is left out.", "The remaining notes are on the crystal's structure and ground state.", "Pr is calculated as trivalent, with its 4f electrons held in the core, so their moment and levels are left out. Its PAW file is pslibrary's, regenerated with an added f projector that was set by agreement with VASP."], "caution": "Some of these results are doubtful; see the notes after them.", "structure": {"cell": {"a": 5.024, "c": 16.037}, "sites": [["Pr", "2c", "1/3", "2/3", 0.25], ["Mg", "4f", "1/3", "2/3", 0.0308], ["Cu", "2a", 0, 0, 0], ["Cu", "2b", 0, 0, 0.25], ["Cu", "2d", "1/3", "2/3", 0.75], ["Cu", "12k", 0.1678, 0.3356, 0.6223]], "relaxed_in": "r²SCAN", "starting_structure": "a calculated one from the Materials Project"}, "values": {"sites": {"Pr": {"Vzz_1e21_V_per_m2": null}, "Mg": {"Vzz_1e21_V_per_m2": -0.03}, "Cu1": {"Vzz_1e21_V_per_m2": -3.98, "asymmetry": 0.0, "Vzz_axis": "along c", "isotope": "63Cu", "quadrupole_coupling_size_MHz": 21.2, "highest_NQR_line_MHz": 10.6}, "Cu2": {"Vzz_1e21_V_per_m2": -4.22, "asymmetry": 0.0, "Vzz_axis": "along c", "isotope": "63Cu", "quadrupole_coupling_size_MHz": 22.4, "highest_NQR_line_MHz": 11.2}, "Cu3": {"Vzz_1e21_V_per_m2": -4.97, "asymmetry": 0.0, "Vzz_axis": "along c", "isotope": "63Cu", "quadrupole_coupling_size_MHz": 26.4, "highest_NQR_line_MHz": 13.2}, "Cu4": {"Vzz_1e21_V_per_m2": -4.22, "asymmetry": 0.62, "Vzz_axis": "at 39° to its shortest bond (to Cu)", "isotope": "63Cu", "quadrupole_coupling_size_MHz": 22.5, "highest_NQR_line_MHz": 11.9}}}, "ground_state": {"method": "r²SCAN", "program": "our DFT code", "energy_above_hull_meV_per_atom": 0, "magnetic_order_without_4f_moments": "none"}, "notes_on_the_results": {"notes": ["In 10²¹ V/m², Vzz comes out as +6.9 (asymmetry 0.00) at Pr. That isn't given as a value, since the 4f electrons are frozen as a round shell, which leaves out their own gradient.", "By Löwdin's projections, Cu2's d orbitals hold 9.75 electrons, and dxy + dx²−y² − (dxz + dyz)/2 − dz² is 0.00, with z along the axis of Vzz; Cu3's d orbitals hold 9.75 electrons, and dxy + dx²−y² − (dxz + dyz)/2 − dz² is +0.01, with z along the axis of Vzz; Cu4's d orbitals hold 9.80 electrons, and dxy + dx²−y² − (dxz + dyz)/2 − dz² is +0.01, with z along the axis of Vzz. These counts move charge from anions to cations, so they compare only between sites with like neighbours, and to about 0.03 electron. A positive imbalance makes Vzz more positive, but uneven p orbitals, which aren't counted, often outweigh it.", "At Mg, a coarser mesh of k-points may change the gradient by up to a quarter, or by 0.04 × 10²¹ V/m² where it is small.", "At Mg the asymmetry comes out as 0.00, and 25Mg's coupling and highest NQR line as 0.139 and 0.042 MHz. Only Vzz is given as a value, and it shows only that the gradient is near zero, since in a metal so small a one may be mostly the k-mesh's noise."]}, "run_times": {"this_property": ["Our DFT code, r²SCAN single point with electric field gradients, 2 runs (24 atoms): 21 s (300 k-points) and 39 s (676 k-points) on 16 vCPUs (AMD EPYC).", "Our DFT code, r²SCAN single point (24 atoms, 300 k-points): 24 s on 16 vCPUs (AMD EPYC).", "Together these used 22 vCPU-minutes."]}}